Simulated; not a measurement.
{"title": "Selective deposition: the packing of a layer of pyridine on a disordered RuO₂ layer on Ru(0001), with 3.8 OH per nm² (a model of ruthenium's native oxide)", "series": [{"series": "Selective deposition: a layer of pyridine on each surface", "what_changes": "the surface"}, {"series": "Selective deposition: a layer of each inhibitor on a disordered RuO₂ layer on Ru(0001), with 3.8 OH per nm² (a model of ruthenium's native oxide)", "what_changes": "the inhibitor"}], "layer": "a layer of whole pyridine molecules", "equation": "pyridine → pyridine*", "notation": "A star marks what is bound to the surface.", "method": {"slab": "The slab has 3 atomic layers of the metal, of which the lowest is held at the bulk's places, under 16 formula units of RuO₂ that a learned potential cooled from 1400 K. r²SCAN+rVV10 chose the places of three split water molecules, and then relaxed shaken forms and the potential's annealed ones, until 60 further shakes gained under 0.02 eV. For this record DFT relaxed all but the 25 held atoms of the slab's 132 (Ru₉₁H₆O₃₅), in a periodic cell of 13.49 by 13.49 Å at 120° (1.57 nm²) that is 27.5 Å high.", "dft": "Plane-wave PAW DFT, with a cutoff of 540 eV (around which the plane waves fade out), the single k-point (0.25, 0.25), Gaussian smearing of 0.2 eV and a dipole correction. Each gas is one molecule in a box, at the same cutoff. Structures were converged on r²SCAN+rVV10's own forces, nearly always to 0.04 eV/Å, and to 0.1 unless a doubt says otherwise, by our optimiser, in which a learned potential only chooses the next point. Each energy is then a single point with a search for lower electronic states, magnetic ones included. The values in optB88-vdW, rev-vdW-DF2 and RPBE are such single points on r²SCAN+rVV10's structures, and not those methods' own minima or saddles. RPBE has no dispersion term, so can put a state that dispersion binds, as it does a large adsorbed molecule, far too high.", "form": "Its form is the adsorbed molecule's, with no further reaction. Our rule on r²SCAN+rVV10's rates picked it as the likeliest to last, of the forms that were calculated.", "search": "Molecules were added one at a time, from 405 starts in all, which the potential PET-MAD (PET-MAD-S 1.6, learned from r²SCAN without spin), with D3(BJ) added, relaxed and ranked. The molecules could change their sites, and evenly spaced starts were tried too. The best were also annealed from 450 K with a second learned potential. At each listed coverage DFT took a few steps from the best few of each search, and relaxed the lowest. A lower packing may exist.", "warnings": "The optimiser's points go through the program's interface for dynamics, which can warn of a trajectory's energy whenever the search jumps to an unrelated structure. A real change of electronic state at a given structure shows against its single point, and is then listed as a doubt."}, "known_errors": ["This method's transition states missed our check against measurements: r²SCAN+rVV10 put 18 of 19, mostly of small molecules on silicon and metals, lower against the gas than experiments do, and was off by 0.38 eV on average (76% of their mean size, or 3.7 decades in a rate at 250 °C), and rev-vdW-DF2 by 0.30 eV (59%). A second check judged r²SCAN+rVV10's mean errors by pass marks that we fixed beforehand. Its measurements are mostly of small molecules, and its desorptions mostly of weakly bound ones, near 200 K. The 55 free-energy barriers to desorption from metals were 22% off, mostly too high, which passes, but is no better than guessing one value for all (rev-vdW-DF2 was 30% off, mostly too low, and misses). Without Au and Ag r²SCAN+rVV10's error is 32%, which would miss. The 31 on bare oxides and graphite were 18% off, which passes (rev-vdW-DF2 was 29% off, and misses). The 20 prefactors of desorption were 1.5 decades off, mostly too high, which only just passes, but is no better than guessing one value for all. The 16 free-energy barriers to a first reaction on metals were 26% off, mostly too low, which misses (rev-vdW-DF2 was 26% off, mostly too low, and misses). The 14 free-energy barriers to a layer's decomposition on metals were 51% off, mostly too high, which misses, and is no better than guessing one value for all (rev-vdW-DF2 was 50% off, and misses). The worst was four times too high, in a perfect layer that left its fragments no free site, and 3 more layers gave no value. The 10 chances that a precursor reacts at a collision were 4.2 decades off, too high in 8, which misses, and is no better than guessing one value for all (rev-vdW-DF2 was 4.0 decades off, too high in 8, and misses). About half of those references are our estimates from the dose that saturates a face, whereas the calculation is for its best site. The 12 chances that H₂ or CH₄ reacts at a collision with a metal were 1.6 decades off, too high in 12, which passes (rev-vdW-DF2 was 1.0 decades off, too high in 10, and passes). The 43 full layers' densities were 27% off, which misses. On metals the outcome was right for 42 of 43 molecules that react on heating, and 18 of 27 that leave whole, which misses. Another 5 of its slowest cases hadn't ended. No rate was checked for a precursor of Mo, Ru or Hf, on a native oxide, or for any precursor on a layer.", "Of 30 random early layers that were searched again, twice as hard and from another seed, 28 (nine on conductors) were compared in r²SCAN+rVV10, as the other two had since been given another form. The full layer's count changed in 10 (36%), by one molecule in seven and by two in three, so its density is rough. At the same coverage the mean energy of adding moved by 0.05 eV on average (4% of its mean size), either way. The first molecule's moved by over 0.1 eV in five, and by 0.69 eV (32%) at most.", "This is one patch of 1.6 nm², whose sites differ from each other and from other patches', and it has many forms of much the same energy. Its thickness and oxygen content were set, and not calculated. In r²SCAN+rVV10 some of its Ru have weak moments, which weren't checked against a measurement.", "Every molecule takes one form, that of the first on the clean face, and counts only if it lies about as close to the face as that. Later reactions, such as further bonds to the face or cross-links, are left out, as are the barriers to adding each molecule. The cell holds a whole number of molecules, so the density comes in steps of 0.63 per nm². A real layer has disorder and gaps that so small a cell can't show.", "Energies are electronic ones, extrapolated to no smearing, with no zero-point, thermal or entropy terms and no spin–orbit coupling. They hold for this slab and coverage, and the slab's size wasn't varied for this case.", "These are calculated steps on ideal slabs, and no forecast of whether or where a film grows, even where the methods agree. A rule that we built on such steps called 22 of 50 published cases of selective deposition rightly (44%), where always saying “no selectivity” gets 25."], "doubts": ["Some of these results are doubtful; see the notes after them."], "coverages": {"about": "An energy of adding is the equation's, for each molecule that was added since the row before, and is negative where that is favourable. Heights are those of each molecule's top atom above the clean face's four highest heavy atoms. The hidden share and the widest opening (a circle's diameter) are of the molecules' van der Waals spheres, seen from straight above. The spacing is the mean distance to the nearest molecule's foot. Charges are Bader's, for each molecule's largest fragment. All but the energies are r²SCAN+rVV10's.", "in_order": [{"molecules": 0, "per_nm2": 0.0, "protons_on_the_face": {"O–H": 6}, "dipole_e_Å": -0.24, "cell's_moment_muB": 3.8, "work_function_eV": 5.54}, {"molecules": 1, "per_nm2": 0.6, "energy_of_adding_eV": {"r²SCAN+rVV10": -1.69, "rev-vdW-DF2": -1.49, "optB88-vdW": -1.62, "RPBE": -0.61}, "bonds_to_the_face": {"N–Ru": {"for_each_molecule": 1.0, "mean_Å": 2.08}}, "heights_Å": [4.6], "spacing_Å": 13.5, "hidden_share": 0.16, "widest_opening_Å": 9.9, "charge_e": 0.21, "protons_on_the_face": {"O–H": 6}, "dipole_e_Å": 0.74, "cell's_moment_muB": 4.2, "work_function_eV": 4.43}, {"molecules": 2, "per_nm2": 1.3, "bonds_to_the_face": {"N–Ru": {"for_each_molecule": 1.0, "mean_Å": 2.03}}, "heights_Å": [4.7, 5.0], "spacing_Å": 2.9, "hidden_share": 0.28, "widest_opening_Å": 7.8, "charge_e": 0.19, "protons_on_the_face": {"O–H": 6}, "dipole_e_Å": 1.47, "cell's_moment_muB": 5.5, "work_function_eV": 3.58}, {"molecules": 3, "per_nm2": 1.9, "is": "the full layer", "bonds_to_the_face": {"N–Ru": {"for_each_molecule": 1.0, "mean_Å": 2.07}}, "heights_Å": [3.5, 4.6, 5.0], "spacing_Å": 3.7, "hidden_share": 0.42, "widest_opening_Å": 6.2, "charge_e": 0.17, "protons_on_the_face": {"O–H": 6}, "dipole_e_Å": 1.76, "cell's_moment_muB": 4.8, "work_function_eV": 3.25}, {"molecules": 4, "per_nm2": 2.5, "is": "one more than the full layer", "bonds_to_the_face": {"N–Ru": {"for_each_molecule": 1.0, "mean_Å": 2.09}}, "heights_Å": [3.5, 3.7, 4.7, 5.0], "spacing_Å": 3.7, "hidden_share": 0.55, "widest_opening_Å": 5.3, "charge_e": 0.16, "protons_on_the_face": {"O–H": 6}, "dipole_e_Å": 2.06, "cell's_moment_muB": 3.4, "work_function_eV": 2.91}]}, "full_layer": {"criterion": "By our own criterion the layer is full once further molecules would each gain over 0.5 eV less than the first, on average. That is the least limit that we use.", "molecules": 3, "per_nm2": 1.9, "count_by_each_method_among_the_listed_coverages": {"r²SCAN+rVV10": 3, "rev-vdW-DF2": 3, "optB88-vdW": 3, "RPBE": 2}}, "values": [{"quantity": "the energy of adding the first molecule", "eV": {"r²SCAN+rVV10": -1.69, "rev-vdW-DF2": -1.49, "optB88-vdW": -1.62, "RPBE": -0.61}, "agreement": "The slab's 3 methods with dispersion agree on the sign, and span 0.20 eV, or 12% of r²SCAN+rVV10's value. RPBE, without dispersion, has the same sign as r²SCAN+rVV10."}, {"quantity": "the mean energy of adding a molecule, up to the full layer", "eV": {"r²SCAN+rVV10": -1.57, "rev-vdW-DF2": -1.31, "optB88-vdW": -1.45, "RPBE": -0.09}, "agreement": "The slab's 3 methods with dispersion agree on the sign, and span 0.26 eV, or 17% of r²SCAN+rVV10's value. RPBE, without dispersion, has the same sign as r²SCAN+rVV10."}], "desorption": {"about": "Rates are by transition-state theory, from each named method's energies on r²SCAN+rVV10's structures, with a value for each temperature. The spread is the range of the methods' logarithms. rev-vdW-DF2 and optB88-vdW are close kin, so their agreement shows little. Gases are ideal, with their translation, rigid rotation, symmetry number and spin. Calculated vibrations are r²SCAN+rVV10's harmonic ones, of the whole molecule and of the surface's light atoms that it engages. A small imaginary one counts as real, and any under 50 cm⁻¹ is raised to that. Every site is taken to cover 0.2 nm², to match the calculated one, to ignore its neighbours and to trap each molecule that strikes it while it's empty. Desorption follows from that by detailed balance. “At once” marks a constant over kT/h, about 10¹³ s⁻¹, where this theory fails and no spread is given. Tunnelling, other conformers and a weakly bound molecule's free gliding are left out, so the spread isn't the whole error. These are single steps on an ideal face, and not rates of growth. The rates below, of a molecule alone and from the full layer, both take the vibrations of a lone molecule on the clean face.", "celsius": [150, 250, 350, 450], "log10_per_second_alone": {"r²SCAN+rVV10": [-1.2, 2.4, 4.8, 6.5], "rev-vdW-DF2": [1.2, 4.3, 6.4, 7.9], "optB88-vdW": [-0.4, 3.0, 5.3, 6.9], "spread": [2.4, 1.9, 1.6, 1.4]}}, "notes": ["In optB88-vdW the atoms' moments differ much from r²SCAN+rVV10's in the clean slab, the cell with 1 molecule, the cell with 2 molecules, the cell with 3 molecules, the cell with 4 molecules and the layer with a hole.", "In rev-vdW-DF2 the atoms' moments differ much from r²SCAN+rVV10's in the clean slab, the cell with 1 molecule, the cell with 2 molecules, the cell with 3 molecules, the cell with 4 molecules and the layer with a hole.", "In RPBE the atoms' moments differ much from r²SCAN+rVV10's in the clean slab, the cell with 1 molecule, the cell with 2 molecules, the cell with 3 molecules, the cell with 4 molecules and the layer with a hole."], "structure": {"about": "The full layer as r²SCAN+rVV10 relaxed it, in Å, without the hydrogens on carbon. The vacuum lies along +z.", "cell_in_the_plane": [[13.49, 0.0], [-6.74, 11.68]], "molecules": ["C 5.83 9.54 17.15; C 4.79 9.49 16.23; C 5.09 9.29 14.89; N 6.35 9.15 14.46; C 7.36 9.20 15.34; C 7.13 9.39 16.69", "C 12.65 3.25 18.69; C 12.72 4.22 17.69; C 12.47 3.86 16.38; N 12.16 2.60 16.04; C 12.09 1.66 17.00; C 12.33 1.95 18.33", "C 8.30 3.82 18.41; C 8.73 4.76 17.49; C 9.22 4.34 16.26; N 9.27 3.03 15.94; C 8.85 2.11 16.83; C 8.37 2.48 18.07"], "atoms_of_the_face_that_they_are_bonded_to": "Ru 9.51 2.51 14.00; Ru 6.76 8.98 12.35; Ru 11.98 2.08 14.07"}, "notes_on_the_results": {"doubts": ["The layer that we call full hides 42% of the face, not counting the face's own groups, and has an opening 6.2 Å wide. One more molecule can be added, and only our criterion on its energy stops the layer there."]}, "run_times": ["search for a layer's packing with the learned potential PET-MAD and D3(BJ), 5 runs (143 to 187 atoms): 369 to 876 s each on 32 vCPUs (Intel Xeon).", "r²SCAN+rVV10 relaxation, with the learned potential PET-MAD choosing the steps (132 atoms): 682 s on 16 vCPUs (AMD EPYC).", "r²SCAN+rVV10 single point, with a search for lower electronic states, 7 runs (132 to 176 atoms): 877 to 4,660 s each on 16 vCPUs (AMD EPYC, Intel Xeon).", "anneals by molecular dynamics, and relaxations with a learned potential, and not DFT, 4 runs (143 to 176 atoms): 179 to 221 s each on one shared H100.", "r²SCAN+rVV10 start of a relaxation, with the learned potential PET-MAD choosing the steps, 8 runs (143 to 176 atoms): 3,033 to 7,520 s each on 16 vCPUs (Intel Xeon).", "a run of the DFT code that needed more memory, 14 runs (132 to 176 atoms): 1,426 to 8,908 s each on 16 vCPUs (AMD EPYC, Intel Xeon).", "r²SCAN+rVV10 start of a relaxation, with the learned potential PET-MAD choosing the steps, 12 runs (154 to 176 atoms): 874 to 4,195 s each on 32 vCPUs (AMD EPYC, Intel Xeon).", "r²SCAN+rVV10 relaxation, with the learned potential PET-MAD choosing the steps, 2 runs (132 to 154 atoms): 2,484 to 2,828 s each on 32 vCPUs (Intel Xeon).", "r²SCAN+rVV10 relaxation of a molecule in the DFT code, with the learned potential PET-MAD choosing the steps (11 atoms): 25 s on 8 vCPUs (AMD EPYC).", "r²SCAN+rVV10 single point of a molecule in the DFT code, with a search for lower electronic states (11 atoms): 41 s on 8 vCPUs (AMD EPYC).", "search for a layer's weakest molecule with the learned potential PET-MAD and D3(BJ) (165 atoms): 70 s on 16 vCPUs (AMD EPYC).", "rev-vdW-DF2 single point, with a search for lower electronic states, 6 runs (132 to 176 atoms): 487 to 1,116 s each on 16 vCPUs (AMD EPYC, Intel Xeon).", "optB88-vdW single point, with a search for lower electronic states, 6 runs (132 to 176 atoms): 575 to 2,509 s each on 16 vCPUs (AMD EPYC, Intel Xeon).", "RPBE single point, with a search for lower electronic states, 6 runs (132 to 176 atoms): 566 to 2,626 s each on 16 vCPUs (AMD EPYC, Intel Xeon).", "rev-vdW-DF2 single point of a molecule in the DFT code, with a search for lower electronic states (11 atoms): 12 s on 8 vCPUs (AMD EPYC).", "optB88-vdW single point of a molecule in the DFT code, with a search for lower electronic states (11 atoms): 18 s on 8 vCPUs (AMD EPYC).", "RPBE single point of a molecule in the DFT code, with a search for lower electronic states (11 atoms): 22 s on 8 vCPUs (AMD EPYC)."]}